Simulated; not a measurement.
{"formula": "Na4CaCl6", "space_group": "Cmcm", "property": "effective masses", "method": {"name": "r²SCAN without spin–orbit coupling or phonons, as the bare bands' conductivity masses, averaged over each edge's carriers at 300 K", "program": "The DFT code and BoltzTraP2 26.3.1", "known_error": "In our tests against HSE06 with spin–orbit coupling, r²SCAN's mean masses were 8% off for the electrons of 12 semiconductors and 13% off for the holes of nine, which were mostly too light."}, "notes": ["A carrier's mass is the harmonic mean over directions.", "The distance to the next band is the least at one k-point, among the states within 0.1 eV of the edge.", "Coordinates of k are in the reciprocal axes of the conventional cell.", "The remaining notes are on the crystal's structure and ground state.", "The gap of a halide in r²SCAN is typically 25 to 35% too narrow, by our tests."], "caution": "Some of these results are doubtful; see the notes after them.", "values": {"electron_mass_mₑ": 1.3, "electron_masses_by_direction_mₑ": {"along a": 0.61, "along b": 1.7, "along c": 40}, "electron_density_of_states_mass_mₑ": 2.2, "effective_density_of_conduction_states_at_300_K_per_cm3": 8.4e+19, "conduction_bottom_at": "zone-boundary point k = (0, 1, 0)", "distance_to_the_next_conduction_band_eV": 0.0, "hole_mass_mₑ": 2.9, "hole_masses_by_direction_mₑ": {"along c": 1.9, "along b": 4.1, "along a": 4.2}, "hole_density_of_states_mass_mₑ": 2.9, "effective_density_of_valence_states_at_300_K_per_cm3": 1.2e+20, "valence_top_at": "Γ", "distance_to_the_next_valence_band_eV": 0.0}, "structure": {"cell": {"a": 3.869, "b": 13.062, "c": 19.964}, "sites": [["Na", "8f", 0, 0.094, 0.1274], ["Na", "8f", 0, 0.36, 0.0401], ["Ca", "4c", 0, 0.845, 0.25], ["Cl", "4a", 0, 0, 0], ["Cl", "4c", 0, 0.1961, 0.25], ["Cl", "8f", 0, 0.2718, 0.5874], ["Cl", "8f", 0, 0.4451, 0.167]], "relaxed_in": "r²SCAN", "starting_structure": "a calculated one from the Alexandria database"}, "ground_state": {"method": "r²SCAN", "program": "dft", "energy_above_hull_meV_per_atom": 18, "magnetic_order": "none"}, "notes_on_the_results": {"notes": ["HSE06 puts the conduction bottom at Γ, so the electrons' masses may differ from these."]}, "run_times": {"this_property": ["r²SCAN single point with band energies, 5 runs (22 atoms, 24 k-points): from 15 s (bands at 35 k-points) to 56 s (bands at 320 k-points) on 16 vCPUs (Intel Xeon), summing to 3.0 min.", "r²SCAN single point with band energies (22 atoms, 24 k-points, bands at 2 k-points): 39 s on 4 vCPUs (Intel Xeon).", "BoltzTraP2, band interpolation and Boltzmann transport (22 atoms, 15 bands, 157 irreducible k-points): 8 s on 4 vCPUs (AMD EPYC).", "Together these used 51 vCPU-minutes."]}}